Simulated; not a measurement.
{"formula": "CaCu2Zn2", "space_group": "I4/mmm", "property": "plasma frequency and Fermi velocity", "method": {"name": "r²SCAN", "program": "The DFT code and BoltzTraP2 26.3.1", "known_error": "In our tests on 28 metals, its plasma frequencies missed the measured ones by 13% in the median and were mostly too high, most of all in the magnets Fe and FeSn, at 1.7 and 2.6 times the measured."}, "notes": ["BoltzTraP2 interpolated the bands from 2044 irreducible k-points. The sums over the Fermi surface are at 300 K, without spin–orbit coupling. The plasma frequency is Drude's, unscreened. All electrons are taken to have one mean free path λ, which isn't calculated. Correlations that make electrons heavier are left out."], "values": {"plasma_frequency_eV": 6.01, "rms_fermi_velocity_1e5_m_per_s": 7.37, "resistivity_times_mean_free_path_1e-16_ohm_m2": 10.6, "lowest_plasma_frequency_eV": 4.55, "highest_plasma_frequency_eV": 6.62, "resistivity_times_mean_free_path_along_best_axis_1e-16_ohm_m2": 8.85, "resistivity_times_mean_free_path_along_worst_axis_1e-16_ohm_m2": 17.6}, "structure": {"cell": {"a": 4.212, "c": 19.607}, "sites": [["Ca", "4e", 0, 0, 0.1289], ["Cu", "4d", 0, 0.5, 0.25], ["Cu", "4e", 0, 0, 0.4347], ["Zn", "4c", 0, 0.5, 0], ["Zn", "4e", 0, 0, 0.3122]], "relaxed_in": "r²SCAN", "starting_structure": "a calculated one from the Alexandria database"}, "ground_state": {"method": "r²SCAN", "program": "dft", "energy_above_hull_meV_per_atom": 63, "magnetic_order": "none"}, "notes_on_the_results": {"notes": ["The plasma frequency is 6.62 eV in the ab plane and 4.55 along c, with a root mean square of 6.01. On their own k-mesh, these sums have 0.44 states per eV and atom at the Fermi level.", "The resistivity times λ is 8.85 × 10⁻¹⁶ Ω m² in the ab plane and 17.6 along c, with a harmonic mean of 10.6."]}, "run_times": {"this_property": ["r²SCAN single point with band energies (10 atoms, 256 k-points, bands at 60 k-points): 31 s on 4 vCPUs (Intel Xeon).", "r²SCAN single point with band energies, 9 runs (10 atoms, 256 k-points): from 14 s (bands at 320 k-points) to 33 s (bands at 1,022 k-points) on 16 vCPUs, summing to 3.2 min.", "BoltzTraP2, band interpolation and Boltzmann transport, 5 runs (10 atoms, 10 bands): from 8 s (60 irreducible k-points) to 35 s (2,044 irreducible k-points) on 4 vCPUs, summing to 77 s.", "Together these used 59 vCPU-minutes."]}}